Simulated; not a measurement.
{"formula": "CaMgSi", "space_group": "Pnma", "property": "point defect", "of": {"defect": "La on Ca's site"}, "method": {"name": "DD-RSH-CAM supercell at one k-point, with the atoms held where r²SCAN left them after a search in PBEsol, and corrected for its size", "program": "VASP 6.6.1, with our DFT code for the band gap and the permittivities, and pydefect 0.10.1 for the correction", "known_error": "Seventeen donors' levels were 0.19 eV from measured ones on average, but the six deeper than 0.1 eV were 0.4 off and the worst 1.7."}, "notes": ["Those differ slightly, which adds to the error of any difference between the runs, and can by itself fail a check.", "Charges from +1 to −1 were calculated, in a supercell of 48 atoms whose images lie 11.1 Å apart. There, at one mean-value k-point, away from Γ, VASP relaxed eight defect structures with PBEsol, and then, with r²SCAN, the best at each charge that the defect held. A relaxation stops, often at its first step in the second functional, once it is predicted to gain under 4 meV more in the first or 8 meV in the second, and that gain is counted. One that runs out of steps may have up to 50 meV left. The size correction (after Kumagai and Oba) uses a static permittivity of 24 to 28 by axis, from our DFT code's perturbation theory with r²SCAN. That functional gives this crystal a direct gap of only 0.18 eV, so the permittivity is a rough one, from a coarse k-mesh that avoids the points of high symmetry.", "Only the nearest neighbours are listed, so longer bonds may be left out.", "A shallow level's depth isn't the hybrid's own, since the model takes its mass and permittivity from the study in r²SCAN."], "caution": "Some of these results are doubtful; see the notes after them.", "structure": {"cell": {"a": 7.473, "b": 4.426, "c": 8.272}, "sites": [["Ca", "4c", 0.0189, 0.25, 0.1811], ["Mg", "4c", 0.1435, 0.25, 0.5639], ["Si", "4c", 0.271, 0.25, 0.8861]], "relaxed_in": "r²SCAN", "starting_structure": "a measured one from the Crystallography Open Database"}, "values": {"host_band_gap_eV": 0.21, "stable_charges": [1, 0], "transition_levels": [{"charges": "+1/0", "above_valence_band_eV": 0.19, "below_conduction_band_eV": 0.01, "kind": "shallow donor"}]}, "ground_state": {"method": "r²SCAN", "program": "our DFT code", "energy_above_hull_meV_per_atom": 0, "magnetic_order": "none"}, "notes_on_the_results": {"notes": ["VASP then ran DD-RSH-CAM on two of the defect's structures and on the perfect cell, with the atoms held. Those are the states that were stable in r²SCAN or might become so, and the hybrid hasn't tested any other charge. The valence-band top is the perfect cell's highest level, moved by r²SCAN's step from its k-point to the true top, and the gap of 0.2 eV is DD-RSH-CAM's by our DFT code. DD-RSH-CAM's share of exact exchange falls from 100% at short range to 6% at long range, which is the inverse of the crystal's electronic permittivity, and is half way between at 0.4 Å.", "As the Fermi level rises through the gap, the defect's charge goes from +1 to 0. (+1/0) is shallow: no deeper state of its electron was found, and a hydrogen-like model with a calculated band mass of 0.61 free-electron masses binds it by roughly 0.012 eV. No negative state was found to be stable in the gap.", "Counting from the valence-band top, the study from r²SCAN's energies, in HSE06's gap of 0.3 eV, has (+1/0) shallow, about 0.012 eV from the conduction-band bottom by a hydrogen-like model.", "At a charge of +1, it has 5 Si at 3.07 to 3.18 Å, 6 Mg at 3.31 to 3.55 Å and 2 Ca at 3.76 to 3.79 Å, where Ca had 5 Si at 3.08 to 3.20 Å, 6 Mg at 3.29 to 3.49 Å and 2 Ca at 3.74 Å.", "Where La has a partly filled d or f shell, its levels are less sure, since its structures and spins are r²SCAN's, and a hybrid too can misplace such a shell. At a charge of −1 the extra electrons spread widely from each of the search's usual starting structures that settled in PBEsol, whose conduction band lies too low. So four distorted starting structures were relaxed again at a k-point where that band lies 0.28 eV higher. None gave a settled structure with those electrons localised in the gap. A DX centre isn't ruled out.", "The remaining notes are on the crystal's structure and ground state.", "Learned potentials relaxed some other structures of this formula and put them higher, and DFT didn't calculate them, so one may still be lower.", "In r²SCAN, a gap as narrow as this crystal's is often half the real one, or less."]}, "run_times": {"this_property": ["Our DFT code, r²SCAN DFPT permittivity and Born charges with their ground state (12 atoms, 144 k-points, further k-points of its own for the field's response): 87 s on 16 vCPUs (AMD EPYC).", "Our DFT code, RPA@r²SCAN dielectric matrix at one q-point with its ground state (12 atoms, 2 k-points, 1,141 empty bands, 150 eV screening cutoff): 32 s on 16 vCPUs (AMD EPYC).", "Our DFT code, DD-RSH-CAM single point (12 atoms, 54 k-points): 81 s on 16 vCPUs (AMD EPYC).", "Our DFT code, DD-RSH-CAM's screened stand-in single point with band energies, 4 runs (12 atoms, 54 k-points): from 86 s (bands at 1 k-point) to 2.1 min (bands at 4 k-points) on 16 vCPUs (AMD EPYC), summing to 6.7 min.", "Our DFT code, r²SCAN single point (12 atoms, 45 k-points): 5 s on 4 vCPUs (AMD EPYC).", "Our DFT code, HSE06 single point with band energies, 3 runs (12 atoms, 54 k-points): from 68 s (bands at 2 k-points) to 87 s (bands at 4 k-points) on 16 vCPUs (AMD EPYC), summing to 3.8 min.", "Our DFT code, r²SCAN single point with band energies (12 atoms, 72 k-points, bands at 4 k-points): 8 s on 4 vCPUs (AMD EPYC).", "Our DFT code, r²SCAN DFPT permittivity and Born charges with their ground state (12 atoms, 45 k-points): 84 s on 16 vCPUs (AMD EPYC).", "Our DFT code, r²SCAN DFPT Γ-point phonons with their ground state (12 atoms, 45 k-points): 5.2 min on 16 vCPUs (AMD EPYC).", "pydefect, finite-size charge corrections, 8 runs: 2 to 3 s each on 4 vCPUs, summing to 19 s.", "Its runs, timed or not, include those on the perfect crystal, and the semilocal search for the defect's structures."]}}